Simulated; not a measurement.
{"formula": "AlN", "space_group": "P6_3mc", "property": "a dopant's or impurity's charge states, levels and formation energy", "of": {"defect": "interstitial As"}, "series": ["Guests between the atoms in AlN (P6_3mc)", "As between the atoms in different crystals"], "results": {"r²SCAN": {"method": {"name": "r²SCAN supercell at one k-point, searched from several starting structures in PBEsol, corrected for its size, and set against HSE06's band edges", "program": "VASP 6.6.1 for the supercells and the alignment of the band edges, and our DFT code for the host's permittivities, gap in HSE06 and competing phases, with our own scripts for the search, the relaxations and the size correction", "known_error": "As it's run here, against 10 measured levels of interstitials (all in Si or Ge), this method was 0.08 eV off on average, or 7% of the gap (18% at worst), where guessing mid-gap is 27% off. Any that it didn't find in the gap (2) count as at its edge. That passed our mark. The tests of the method as it's run here weren't blind: the calculation, and our rules for which values count, were refined after results on those cases had been seen, though nothing was fitted to them. Formation energies were checked only for 8 interstitial 3d metals in Si, and were 0.43 eV (16%) from measured ones on average, and mostly too low.", "formation_energies": "They are VASP's, and aren't shifted to our DFT code's, since no repeat in that code gave one. Only one of the host's elements is set by our DFT code's formation energy of the host. VASP's PAW files here are lighter, and on 247 binary compounds such files' formation energies differed from our DFT code's by 2% on average, but by up to 0.6 eV an ion in oxides."}, "values": {"stable_charges": null, "transition_levels": null, "formation_energy_with_fermi_level_at_valence_band_top_eV": null, "formation_energy_with_fermi_level_in_mid_gap_eV": null}}, "HSE06": {"method": {"name": "HSE06 supercell at one k-point, with the atoms relaxed from where r²SCAN left them after a search in PBEsol, and also from where the other hybrid did, and corrected for its size", "program": "Our DFT code, after the semilocal runs in VASP 6.6.1, with our own scripts for the search, the relaxations and the size correction", "known_error": "As it's run here, against 9 measured levels of interstitials (all in Si or Ge), this method was 0.13 eV off on average, or 12% of the gap (28% at worst), where guessing mid-gap is 26% off. Any that it didn't find in the gap (2) count as at its edge. That missed our pass mark, since it lacked over a fifth of the levels. It gave no value for 1 more. The tests of the method as it's run here weren't blind: the calculation, and our rules for which values count, were refined after results on those cases had been seen, though nothing was fitted to them."}, "values": {"stable_charges": null, "transition_levels": null}}, "DD-RSH-CAM": {"method": {"name": "DD-RSH-CAM supercell at one k-point, with the atoms relaxed from where r²SCAN left them after a search in PBEsol, and also from where the other hybrid did, and corrected for its size", "program": "Our DFT code, after the semilocal runs in VASP 6.6.1, with our own scripts for the search, the relaxations and the size correction", "known_error": "As it's run here, against 9 measured levels of interstitials (all in Si or Ge), this method was 0.23 eV off on average, or 20% of the gap (54% at worst), and mostly too high, where guessing mid-gap is 26% off. Any that it didn't find in the gap (2) count as at its edge. That missed our pass mark, since it lacked over a fifth of the levels. It gave no value for 1 more. The tests of the method as it's run here weren't blind: the calculation, and our rules for which values count, were refined after results on those cases had been seen, though nothing was fitted to them."}, "values": {"stable_charges": null, "transition_levels": null}}}, "agreement": "No functional gave this defect settled charges or levels, so there are none to compare.", "explaining_quantities": {"about": "These are for the first supercell, and the charges that came out stable, except those whose energy is only an estimate. Each functional relaxes from the last one's structure, and stops once it's predicted to gain under 8 meV more (16 in r²SCAN, after its first step), so distances may be a few hundredths of an Å off its own minimum, or still the last one's. One k-point can split bonds that should be equal, by as much as 6% for a soft centre in a narrow gap, and so a splitting of that size doesn't show a real distortion. A guest's move off its site may be false too. Orbitals are Kohn–Sham ones at the supercell's one k-point, which misses the band edges, and count from that functional's own valence-band top with no correction for the cell's charge, so they aren't transition levels. The nearest atoms needn't all be bonded.", "host_band_edges_on_r²SCAN's_structure_with_the_mean_potentials_aligned": {"r²SCAN": {"valence_band_top_eV": 0.0, "conduction_band_bottom_eV": 4.91}, "HSE06": {"valence_band_top_eV": -0.65, "conduction_band_bottom_eV": 4.95}}, "r²SCAN": {"moments_and_shares": "within VASP's atomic spheres", "by_charge": {"+5": {"is_settled": false, "nearest_atoms_Å": {"N": [1.75, 1.83, 1.84, 1.89]}, "largest_move_of_a_host_atom_Å": 2.28, "the_cell's_moment_μB": 0, "highest_filled_orbital": {"eV": -0.3, "percent_on_the_guest": 0}, "lowest_empty_orbital": {"eV": 3.68, "percent_on_the_guest": 31}}, "+3": {"is_settled": false, "nearest_atoms_Å": {"N": [1.81, 1.95, 2.21, 2.38]}, "largest_move_of_a_host_atom_Å": 0.94, "the_cell's_moment_μB": 0, "highest_filled_orbital": {"eV": 0.43, "percent_on_the_guest": 26}, "lowest_empty_orbital": {"eV": 3.71, "percent_on_the_guest": 44}}, "+2": {"is_settled": false, "nearest_atoms_Å": {"N": [1.81, 2.32, 2.34], "Al": [2.23]}, "largest_move_of_a_host_atom_Å": 1.09, "the_cell's_moment_μB": 1, "moment_on_the_guest_μB": 0.28, "highest_filled_orbital": {"eV": 1.38, "percent_on_the_guest": 40}, "lowest_empty_orbital": {"eV": 2.45, "percent_on_the_guest": 46}}, "0": {"is_settled": false, "nearest_atoms_Å": {"N": [1.8], "Al": [2.22, 2.28, 2.61]}, "largest_move_of_a_host_atom_Å": 1.16, "the_cell's_moment_μB": 1, "moment_on_the_guest_μB": 0.32, "highest_filled_orbital": {"eV": 1.65, "percent_on_the_guest": 45}, "lowest_empty_orbital": {"eV": 2.85, "percent_on_the_guest": 51}}, "-1": {"is_settled": false, "nearest_atoms_Å": {"N": [1.88], "Al": [2.2, 2.26, 2.48]}, "largest_move_of_a_host_atom_Å": 1.36, "the_cell's_moment_μB": 0, "highest_filled_orbital": {"eV": 2.25, "percent_on_the_guest": 44}, "lowest_empty_orbital": {"eV": 5.51, "percent_on_the_guest": 11}}}}, "HSE06": {"moments_and_shares": "Hirshfeld's and Voronoi's, in our DFT code", "by_charge": {"+5": {"is_settled": false, "nearest_atoms_Å": {"N": [1.76, 1.81, 1.83, 1.85]}, "largest_move_of_a_host_atom_Å": 2.39, "the_cell's_moment_μB": 0, "highest_filled_orbital": {"eV": -0.29, "percent_on_the_guest": 0}, "lowest_empty_orbital": {"eV": 4.88, "percent_on_the_guest": 20}}, "+3": {"is_settled": false, "nearest_atoms_Å": {"N": [1.85, 1.86, 2.18, 2.45]}, "largest_move_of_a_host_atom_Å": 0.88, "the_cell's_moment_μB": 0, "highest_filled_orbital": {"eV": 0.65, "percent_on_the_guest": 22}, "lowest_empty_orbital": {"eV": 4.75, "percent_on_the_guest": 33}}, "0": {"is_settled": false, "nearest_atoms_Å": {"N": [1.79, 2.6], "Al": [2.24, 2.28]}, "largest_move_of_a_host_atom_Å": 1.15, "the_cell's_moment_μB": 1, "moment_on_the_guest_μB": 0.48, "highest_filled_orbital": {"eV": 1.81, "percent_on_the_guest": 45}, "lowest_empty_orbital": {"eV": 3.65, "percent_on_the_guest": 46}}, "-1": {"is_settled": false, "nearest_atoms_Å": {"N": [1.87], "Al": [2.22, 2.26, 2.5]}, "largest_move_of_a_host_atom_Å": 1.34, "the_cell's_moment_μB": 0, "highest_filled_orbital": {"eV": 2.38, "percent_on_the_guest": 42}, "lowest_empty_orbital": {"eV": 6.24, "percent_on_the_guest": 5}}, "-3": {"is_settled": false, "nearest_atoms_Å": {"Al": [2.14, 2.27, 2.29, 2.29], "N": [2.5]}, "largest_move_of_a_host_atom_Å": 1.98, "the_cell's_moment_μB": 0, "highest_filled_orbital": {"eV": 2.58, "percent_on_the_guest": 26}, "lowest_empty_orbital": {"eV": 5.95, "percent_on_the_guest": 0}}}}, "DD-RSH-CAM": {"moments_and_shares": "Hirshfeld's and Voronoi's, in our DFT code", "by_charge": {"+5": {"is_settled": false, "nearest_atoms_Å": {"N": [1.75, 1.8, 1.82, 1.84]}, "largest_move_of_a_host_atom_Å": 2.39, "the_cell's_moment_μB": 0, "highest_filled_orbital": {"eV": -0.3, "percent_on_the_guest": 0}, "lowest_empty_orbital": {"eV": 6.1, "percent_on_the_guest": 16}}, "+3": {"is_settled": false, "nearest_atoms_Å": {"N": [1.84, 1.85, 2.04], "Al": [2.45]}, "largest_move_of_a_host_atom_Å": 0.86, "the_cell's_moment_μB": 0, "highest_filled_orbital": {"eV": 0.82, "percent_on_the_guest": 23}, "lowest_empty_orbital": {"eV": 6.05, "percent_on_the_guest": 29}}, "0": {"is_settled": false, "nearest_atoms_Å": {"N": [1.78, 2.61], "Al": [2.24, 2.29]}, "largest_move_of_a_host_atom_Å": 1.14, "the_cell's_moment_μB": 1, "moment_on_the_guest_μB": 0.49, "highest_filled_orbital": {"eV": 1.93, "percent_on_the_guest": 46}, "lowest_empty_orbital": {"eV": 4.68, "percent_on_the_guest": 47}}, "-1": {"is_settled": false, "nearest_atoms_Å": {"N": [1.86], "Al": [2.22, 2.27, 2.49]}, "largest_move_of_a_host_atom_Å": 1.34, "the_cell's_moment_μB": 0, "highest_filled_orbital": {"eV": 2.56, "percent_on_the_guest": 43}, "lowest_empty_orbital": {"eV": 7.17, "percent_on_the_guest": 3}}, "-3": {"is_settled": false, "nearest_atoms_Å": {"Al": [2.15, 2.27, 2.29, 2.29], "N": [2.49]}, "largest_move_of_a_host_atom_Å": 1.99, "the_cell's_moment_μB": 0, "highest_filled_orbital": {"eV": 2.74, "percent_on_the_guest": 26}, "lowest_empty_orbital": {"eV": 6.93, "percent_on_the_guest": 0}}}}}, "structure": {"host": {"relaxed_in": "r²SCAN", "relaxed_by": "our DFT code", "cell": {"a": 3.107, "c": 4.979}, "sites": [["Al", "2b", "1/3", "2/3", 0], ["N", "2b", "1/3", "2/3", 0.3816]], "starting_structure": "a measured one from the Crystallography Open Database"}, "defect_in_r²SCAN": {"supercell_vectors_Å": [[7.768, 2.691, -4.979], [-1.554, 8.072, -4.979], [7.768, 2.691, 4.979]], "the_16_nearest_atoms_from_the_guest_by_charge_Å": {"+5, not settled": [["N", -1.45, -0.85, -0.5], ["N", 0.12, 1.76, -0.46], ["N", 1.58, -0.8, -0.48], ["N", 0.24, 0.12, 1.87], ["Al", 1.9, 1.01, 1.15], ["N", 0.11, 0.05, -2.95], ["Al", -1.44, -0.86, -2.49], ["Al", -3.03, 0.1, 0.2], ["Al", -1.44, -2.71, 0.12], ["Al", 0.09, 1.84, -2.46], ["Al", 1.64, -0.88, -2.48], ["Al", -1.48, -0.88, 2.64], ["Al", -1.51, 2.76, 0.14], ["Al", 1.65, -2.71, 0.12], ["Al", 0.02, 1.96, 2.69], ["Al", 1.74, -0.98, 2.73]], "+3, not settled": [["N", -1.21, 0.58, 1.21], ["N", 1.64, 0.59, 0.89], ["N", 0.2, -2.03, 0.85], ["N", 0.24, 1.54, -1.8], ["Al", 0.27, 1.69, 1.76], ["Al", 1.87, 0.61, -1.48], ["Al", 0.22, -2.15, -1.21], ["Al", -1.4, 0.59, -2.02], ["Al", -1.41, -1.32, 1.65], ["N", -1.37, -1.27, -1.82], ["Al", 1.85, -1.26, 1.51], ["N", 1.8, -1.23, -1.71], ["N", 0.23, 3.28, 0.84], ["Al", 0.23, 3.3, -1.08], ["Al", -2.89, 1.51, 1.45], ["N", -2.85, -2.09, 0.81]], "+2, not settled": [["N", -0.72, 0.42, 1.61], ["Al", -0.89, 0.5, -1.98], ["N", 0.83, 1.38, -1.66], ["N", -0.78, -1.43, -1.68], ["Al", 0.93, 1.44, 1.87], ["Al", -0.79, -1.53, 1.87], ["Al", 2.38, 0.43, -0.93], ["Al", 0.81, -2.28, -0.93], ["N", 2.34, 0.46, 1.05], ["N", 0.76, -2.26, 1.05], ["N", 2.36, -1.37, -1.48], ["Al", 2.36, -1.37, 1.61], ["Al", -2.37, 1.36, 1.69], ["N", -2.43, 1.4, -1.67], ["N", 0.79, 3.08, 1.01], ["N", -2.28, -2.23, 1.01]], "0, not settled": [["N", -0.88, -0.49, 1.49], ["Al", 1.62, 0.91, 1.22], ["Al", -0.38, -0.21, -2.24], ["Al", -0.38, -2.22, 1.33], ["N", 1.32, 0.74, -2.13], ["Al", -2.14, 0.78, 1.34], ["N", 1.32, 2.61, 0.53], ["N", 2.95, -0.17, 0.52], ["N", -0.32, -2.08, -2.17], ["N", -1.98, 0.76, -2.18], ["Al", 1.24, 2.48, -1.39], ["Al", 2.81, -0.17, -1.4], ["N", 1.22, -2.86, 0.55], ["N", -1.88, 2.48, 0.55], ["Al", -0.37, -0.22, 3.34], ["Al", 1.21, -2.84, -1.39]], "-1, not settled": [["N", -0.99, -0.55, 1.5], ["Al", 1.64, 0.94, 1.13], ["Al", -0.29, -0.17, -2.24], ["Al", -0.24, -2.14, 1.22], ["Al", -2.02, 0.87, 1.24], ["N", 1.4, 0.78, -2.18], ["N", 1.41, 2.66, 0.47], ["N", -0.24, -2.05, -2.26], ["N", 3.03, -0.11, 0.46], ["N", -1.9, 0.81, -2.27], ["Al", 1.33, 2.51, -1.43], ["N", 1.34, -2.86, 0.49], ["N", -1.82, 2.6, 0.49], ["Al", 2.89, -0.11, -1.46], ["Al", -0.31, -0.19, 3.26], ["N", 1.36, 0.77, 2.98]]}}}, "notes": {"on all the methods": ["Charges from +5 to −3 were calculated, in a supercell of 64 atoms whose images lie 9.6 Å apart. There, at one mean-value k-point, away from Γ, VASP relaxed 42 defect structures with PBEsol, and then, with r²SCAN, the best at each charge that the defect held. A relaxation stops, often at its first step in the second functional, once it is predicted to gain under 4 meV more in the first or 8 meV in the second (16 after its first step), and that gain is counted. One that runs out of steps may have up to 50 meV left. The size correction (after Kumagai and Oba) uses a static permittivity of 7.8 to 9.2 by axis.", "Only its likeliest places were calculated, so a lower one may have been missed.", "A guest that takes a host atom's site, and leaves that atom between the others, can count as this defect too, but the search often misses such forms. The values aren't compared with those of the two as separate defects, which may cost less.", "At a charge of +5 it has in effect taken one Al's site in the first supercell, so the atom without a site is the host's.", "Only the nearest neighbours are listed, so longer bonds may be left out.", "Every value leaves out spin–orbit coupling, which in r²SCAN hardly changes the host's gap.", "The host was relaxed with its symmetry kept. On a coarser k-mesh that both codes took, VASP's gap with the supercell's PAW files differs from our DFT code's in HSE06 by −0.013 eV (−0.2%), and in DD-RSH-CAM by −0.056 eV (−0.9%). The conduction-band bottom is set by our DFT code's gap, so depths below it from VASP's cells would change by as much against VASP's own.", "DD-RSH-CAM's share of exact exchange comes from the electronic permittivity in r²SCAN, and wasn't made self-consistent. Fitted to the screening in the random-phase approximation on r²SCAN's bands, its inverse range is 1.43 Å⁻¹.", "The search can miss a lower structure. In the quickest 59 settled defects of a random sample, twelve further random starting structures at each charge that they held lowered the least energy at some Fermi level by over 0.1 eV in 8, in r²SCAN's first supercell, and by up to 1.3 eV (26% of that gap). This record's search had no such random structures.", "To scale any error here, 0.1 eV is 1.8% of this crystal's gap in HSE06. The tests and other runs of ours that the methods' notes cite mostly used earlier builds of the programs."], "on r²SCAN": ["The band edges are HSE06's, by our DFT code, 5.6 eV apart, with the top placed by VASP. Aligned by the mean electrostatic potential, HSE06's valence-band top lies 0.65 eV below r²SCAN's, and its conduction-band bottom 0.04 eV above r²SCAN's, whose gap is 4.91 eV with the supercell's settings. Unless it is said below, a deep level stays put while those edges move, so its depth changes by that edge's shift.", "The defect's levels aren't settled, since at a charge of +5 a rearrangement reached the far half of the cell. Started from the same rearrangement, the perfect supercell gains nothing that matters in PBEsol, so the rearrangement is the defect's own, and reaches too far for this cell.", "The study goes on without counting those runs of the defect, so none of the numbers below is settled. As the Fermi level rises through the gap, the defect's charge goes from +5 to +3, then +2, then 0, then −1. (+5/+3) lies 0.63 eV above the valence-band top and 4.96 eV below the conduction-band bottom. It takes more than one electron at once (negative U), and there the charge +4 lies 0.48 eV higher. (+3/+2) lies 1.89 eV above the valence-band top and 3.71 eV below the conduction-band bottom. (+2/0) lies 2.13 eV above the valence-band top and 3.46 eV below the conduction-band bottom. It takes more than one electron at once (negative U), and there the charge +1 lies 0.49 eV higher. (0/−1) lies 3.40 eV above the valence-band top and 2.20 eV below the conduction-band bottom.", "At a charge of −1, it has 1 N at 1.88 Å and 2 Al at 2.20 to 2.26 Å, and one N atom has moved 1.4 Å away from it. At a charge of 0, with one unpaired electron and 50% of the atoms' spin on one As, it has 1 N at 1.80 Å, and one N atom has moved 1.2 Å away from it. At a charge of +2, with one unpaired electron and 43% of the atoms' spin on one As, it has 1 N at 1.81 Å, and one Al atom has moved 1.1 Å away from it. At a charge of +3, it has 3 N at 1.81 to 2.21 Å, and one Al atom has moved 0.9 Å away from it. At a charge of +5, it has 4 N at 1.75 to 1.89 Å, and one Al atom has moved 2.3 Å away from it.", "Formation energy, not settled: 9.43 eV with the Fermi level in mid-gap (2.00 eV at the valence-band top and 7.23 eV at the conduction-band bottom), under the conditions of growth that favour the defect most, with a chemical potential, counted from the element at 0 K, of 0.00 eV for As, in equilibrium with elemental As.", "At a charge of +2 the defect can capture an electron from the conduction-band bottom, which frees 2.97 eV. Its luminescence isn't settled, since with the atoms held the charge of +1 came out below its relaxed state, so these numbers are only for information. The relaxation is −0.06 eV within the cell, and 0.22 eV with the correction for its size, which would put the emission's peak at 2.75 eV. This capture is at the level (+2/+1), 2.63 eV above the valence-band top and 2.97 eV below the conduction-band bottom. That isn't among the levels above, since the state at a charge of +1 misses being stable by 0.49 eV where it comes nearest. In that state, it has 2 N at 1.91 Å and 1 Al at 2.22 Å, and one Al atom has moved 1.5 Å away from it.", "At a charge of +5 at least one starting structure didn't settle, or moved atoms too far out for this cell, and is left out. At a charge of +5 the correction for the cell's size is 7.4 eV. It takes the charge as a point, and hasn't been tested here at so high a charge, so what rests on that state is less sure than usual.", "These further numbers aren't settled. Another state at a charge of +5 isn't counted, since a rearrangement reached the far half of the cell. If it is counted, then by r²SCAN's own states, at +5, +4, +3, +2, +1, 0, −1, −2 and −3, (+5/+3) lies 0.99 eV above the valence-band top.", "The chemical potentials rest on energies at 0 K in r²SCAN, by our DFT code, of the elements, the host and any competing phases, each relaxed within its symmetry and searched for lower magnetic states in small cells. Those phases were picked from lists of known and predicted crystals by earlier calculations and learned potentials' estimates, so one may have been missed. Unmeasured cells that seem to be only the host with a little of the guest weren't counted."], "on HSE06": ["The defect's levels aren't settled, since at a charge of +5 a rearrangement reached the far half of the cell. Started from the same rearrangement, the perfect supercell gains nothing that matters in PBEsol, so the rearrangement is the defect's own, and reaches too far for this cell. The study goes on without counting those runs of the defect, so none of the numbers below is settled.", "Our DFT code then relaxed the perfect cell and twelve of the defect's structures in HSE06, on the same lattice. The perfect cell's atoms hardly moved. The valence-band top and the gap of 5.60 eV are HSE06's by our DFT code for the crystal's own cell, whose atoms were relaxed likewise, but on a k-mesh and with its symmetry kept. That hardly changed the gap.", "At each structure's end our DFT code searched for a lower electronic state, with the net spin free. The atoms were held in that search, so it can miss a state that is lower only once they have moved. For the states that count it found none more than 0.03 eV lower.", "At a charge of +5 the defect was also relaxed from the structure and spin that it has in DD-RSH-CAM, which gave the state that counts, whose gain on relaxing is from there.", "As the Fermi level rises through the gap, the defect's charge goes from +5 to +3, then 0, then −1, then −3. (+5/+3) lies 0.72 eV above the valence-band top and 4.88 eV below the conduction-band bottom. It takes more than one electron at once (negative U), and there the charge +4 lies 0.90 eV higher. (+3/0) lies 2.09 eV above the valence-band top and 3.51 eV below the conduction-band bottom. It takes more than one electron at once (negative U), and there the charge +2 lies 0.15 eV higher and +1 lies 0.43 eV higher. (0/−1) lies 3.24 eV above the valence-band top and 2.36 eV below the conduction-band bottom. (−1/−3) lies 5.51 eV above the valence-band top and 0.09 eV below the conduction-band bottom. It takes more than one electron at once (negative U), and there the charge −2 lies 0.51 eV higher.", "Counting from the valence-band top, the study from r²SCAN's energies, in the same gap, has (+5/+3) at 0.63 eV; (+3/+2) at 1.89 eV; (+2/0) at 2.13 eV; (0/−1) at 3.40 eV.", "At a charge of −3, it has 4 Al at 2.14 to 2.29 Å and 1 N at 2.50 Å, and one N atom has moved 2.0 Å away from it. At a charge of −1, it has 1 N at 1.87 Å and 2 Al at 2.22 to 2.26 Å, and one N atom has moved 1.3 Å away from it. At a charge of 0, with one unpaired electron and 48% of the atoms' spin on one As, it has 1 N at 1.79 Å, and one N atom has moved 1.1 Å away from it. At a charge of +3, it has 3 N at 1.85 to 2.18 Å, and 2 Al atoms have moved 0.9 Å away from it. At a charge of +5, it has 4 N at 1.76 to 1.85 Å, and one Al atom has moved 2.4 Å away from it.", "The defect's own relaxation in HSE06 gained 0.02 eV at +5, 0.03 eV at +4, 0.25 eV at +3, 0.02 eV at +2, 0.02 eV at +1, 0.02 eV at 0, 0.01 eV at −1, 0.02 eV at −2 and 0.01 eV at −3.", "At a charge of −1 the defect can capture a hole from the valence-band top, which frees 3.24 eV. Its luminescence isn't settled, since its levels aren't, so these numbers are only for information. The atoms then move, by 1.8 amu^½ Å in mass-weighted distance, and give 0.78 eV to phonons, so the emission peaks at 2.46 eV. Of that relaxation, 0.25 eV is the correction for the cell's size, mostly for the ions' polarisation beyond it. The motion and its forces are only those within the cell. By the forces that set off that motion, the phonons' mean energy is 75 meV, and so the Huang–Rhys factor is 10. That makes the band 0.57 eV wide at half its height in the cold, and 0.60 eV at 300 K. The two states' parabolas cross 1.9 eV up, which is the classical barrier to capture without light. Any error in HSE06's gap passes into these energies.", "At a charge of +5 at least one starting structure didn't settle, or moved atoms too far out for this cell, and is left out. That near the conduction-band bottom, and at so high a charge, (−1/−3) may not lie in the gap at all, given the error of the correction for the cell's size. At a charge of +5 the correction for the cell's size is 5.5 eV. It takes the charge as a point, and hasn't been tested here at so high a charge, so what rests on that state is less sure than usual.", "These further numbers aren't settled. Another state at a charge of +5 isn't counted, since a rearrangement reached the far half of the cell before the hybrid's own relaxation. If it is counted, then by HSE06's own states, at +5, +4, +3, +2, +1, 0, −1, −2 and −3, (+5/+3) lies 0.90 eV above the valence-band top.", "At a charge of −3 it has in effect taken one N's site in the first supercell, so the atom without a site is the host's."], "on DD-RSH-CAM": ["The defect's levels aren't settled, since at a charge of +5 a rearrangement reached the far half of the cell. Started from the same rearrangement, the perfect supercell gains nothing that matters in PBEsol, so the rearrangement is the defect's own, and reaches too far for this cell. The study goes on without counting those runs of the defect, so none of the numbers below is settled.", "Our DFT code then relaxed the perfect cell and twelve of the defect's structures in DD-RSH-CAM, on the same lattice. The perfect cell's atoms hardly moved. The valence-band top and the gap of 6.40 eV are DD-RSH-CAM's by our DFT code for the crystal's own cell, whose atoms were relaxed likewise, but on a k-mesh and with its symmetry kept. That hardly changed the gap. DD-RSH-CAM's share of exact exchange falls from 100% at short range to 24% at long range, which is the inverse of the crystal's electronic permittivity, and is half way between at 0.3 Å.", "At each structure's end our DFT code searched for a lower electronic state, with the net spin free. The atoms were held in that search, so it can miss a state that is lower only once they have moved. For the states that count it found none more than 0.03 eV lower.", "At a charge of +5 the defect was also relaxed from the structure and spin that it has in HSE06, which gave no clearly lower state that it holds tightly.", "As the Fermi level rises through the gap, the defect's charge goes from +5 to +3, then 0, then −1, then −3. (+5/+3) lies 1.41 eV above the valence-band top and 4.99 eV below the conduction-band bottom. It takes more than one electron at once (negative U), and there the charge +4 lies 1.00 eV higher. (+3/0) lies 2.67 eV above the valence-band top and 3.73 eV below the conduction-band bottom. It takes more than one electron at once (negative U), and there the charge +2 lies 0.28 eV higher and +1 lies 0.50 eV higher. (0/−1) lies 3.85 eV above the valence-band top and 2.55 eV below the conduction-band bottom. (−1/−3) lies 6.21 eV above the valence-band top and 0.18 eV below the conduction-band bottom. It takes more than one electron at once (negative U), and there the charge −2 lies 0.42 eV higher.", "Counting from the valence-band top, the study from r²SCAN's energies, in HSE06's gap of 5.6 eV, has (+5/+3) at 0.63 eV; (+3/+2) at 1.89 eV; (+2/0) at 2.13 eV; (0/−1) at 3.40 eV. That puts (+5/+3) 4.96 eV, (+3/+2) 3.71 eV, (+2/0) 3.46 eV and (0/−1) 2.20 eV below HSE06's conduction-band bottom.", "At a charge of −3, it has 4 Al at 2.15 to 2.29 Å and 1 N at 2.49 Å, and one N atom has moved 2.0 Å away from it. At a charge of −1, it has 1 N at 1.86 Å and 1 Al at 2.22 Å, and one N atom has moved 1.3 Å away from it. At a charge of 0, with one unpaired electron and 49% of the atoms' spin on one As, it has 1 N at 1.78 Å, and one N atom has moved 1.1 Å away from it. At a charge of +3, it has 3 N at 1.84 to 2.04 Å, and 2 Al atoms have moved 0.9 Å away from it. At a charge of +5, it has 4 N at 1.75 to 1.84 Å, and one Al atom has moved 2.4 Å away from it.", "The defect's own relaxation in DD-RSH-CAM gained 0.32 eV at +5, 0.19 eV at +4, 0.32 eV at +3, 0.04 eV at +2, 0.02 eV at +1, 0.03 eV at 0, 0.03 eV at −1, 0.04 eV at −2 and 0.03 eV at −3.", "At a charge of +3 the defect can capture an electron from the conduction-band bottom, which frees 3.45 eV. Its luminescence isn't settled, since its levels aren't, so these numbers are only for information. The atoms then move, by 9.2 amu^½ Å in mass-weighted distance, and give 1.71 eV to phonons, so the emission peaks at 1.74 eV. Of that relaxation, 0.19 eV is the correction for the cell's size, mostly for the ions' polarisation beyond it. The motion and its forces are only those within the cell. By the forces that set off that motion, the phonons' mean energy is 54 meV, and so the Huang–Rhys factor is 32. That makes the band 0.71 eV wide at half its height in the cold, and 0.81 eV at 300 K. The two states' parabolas cross 0.44 eV up, which is the classical barrier to capture without light. Any error in DD-RSH-CAM's gap passes into these energies. This capture is at the level (+3/+2), 2.94 eV above the valence-band top and 3.45 eV below the conduction-band bottom. That isn't among the levels above, since the state at a charge of +2 misses being stable by 0.28 eV where it comes nearest. In that state, with one unpaired electron and 38% of the atoms' spin on one As, it has 1 N at 1.77 Å, and one Al atom has moved 1.1 Å away from it.", "At a charge of +5 at least one starting structure didn't settle, or moved atoms too far out for this cell, and is left out. That near the conduction-band bottom, and at so high a charge, (−1/−3) may not lie in the gap at all, given the error of the correction for the cell's size. At a charge of +5 the correction for the cell's size is 5.6 eV. It takes the charge as a point, and hasn't been tested here at so high a charge, so what rests on that state is less sure than usual.", "These further numbers aren't settled. Another state at a charge of +5 isn't counted, since a rearrangement reached the far half of the cell before the hybrid's own relaxation. If it is counted, then by DD-RSH-CAM's own states, at +5, +4, +3, +2, +1, 0, −1, −2 and −3, (+5/+3) lies 1.64 eV above the valence-band top.", "At a charge of −3 it has in effect taken one N's site in the first supercell, so the atom without a site is the host's."]}, "run_times": ["HSE06 single point, with a search for lower states, in our DFT code (64 atoms): 76 s on 8 vCPUs (AMD EPYC).", "HSE06 relaxation, with a search for lower states, in our DFT code, 12 runs (64 to 65 atoms): 37 to 467 s each on 8 vCPUs (AMD EPYC, Intel Xeon).", "HSE06 band edges of the host in our DFT code, 2 runs (4 atoms): 5 to 7 s each on 16 vCPUs (AMD EPYC, Intel Xeon).", "HSE06 relaxation of the host's own cell in our DFT code (4 atoms): 16 s on 8 vCPUs (Intel Xeon).", "DD-RSH-CAM single point, with a search for lower states, in our DFT code (64 atoms): 127 s on 8 vCPUs (AMD EPYC).", "DD-RSH-CAM relaxation, with a search for lower states, in our DFT code, 12 runs (64 to 65 atoms): 60 to 1,111 s each on 8 vCPUs (AMD EPYC, Intel Xeon).", "DD-RSH-CAM band edges of the host in our DFT code (4 atoms): 6 s on 16 vCPUs (AMD EPYC).", "DD-RSH-CAM relaxation of the host's own cell in our DFT code (4 atoms): 20 s on 8 vCPUs (Intel Xeon).", "HSE06 relaxation, with a search for lower states, in our DFT code (65 atoms): 13 s on one H200.", "HSE06 single point, with a search for lower states, in our DFT code (65 atoms): 13 s on one H200.", "DD-RSH-CAM relaxation, with a search for lower states, in our DFT code (65 atoms): 32 s on one H200.", "DD-RSH-CAM single point, with a search for lower states, in our DFT code (65 atoms): 17 s on one H200."]}